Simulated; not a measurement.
{"formula": "CuAlO2", "space_group": "P6_3/mmc", "property": "point defect", "of": {"defect": "Cr on Cu's site"}, "method": {"name": "DD-RSH-CAM supercell at one k-point, with the atoms held where r²SCAN left them after a search in PBEsol, and corrected for its size", "program": "VASP 6.6.1, with our DFT code for the band gap and the permittivities, and pydefect 0.10.1 for the correction", "known_error": "Only four levels of V to Ni in semiconductors were checked, which were 0.5 eV from measured ones on average and up to 1.2."}, "notes": ["Charges from +3 to −1 were calculated, in a supercell of 96 atoms whose images lie 9.9 Å apart. There, at one mean-value k-point, away from Γ, VASP relaxed 27 defect structures with PBEsol, and then, with r²SCAN, the best at each charge that the defect held. A relaxation stops, often at its first step in the second functional, once it is predicted to gain under 4 meV more in the first or 8 meV in the second, and that gain is counted. One that runs out of steps may have up to 50 meV left. The size correction (after Kumagai and Oba) uses a static permittivity of 6.7 to 10.2 by axis.", "Only the nearest neighbours are listed, so longer bonds may be left out.", "The remaining notes are on the crystal's structure and ground state.", "r²SCAN puts Cu's and Ag's filled d levels too high, so such a compound's gap is typically 0.8 to 1.5 eV too narrow, and can close."], "caution": "Some of these results are doubtful; see the notes after them.", "values": {"host_band_gap_eV": 4.34, "stable_charges": null, "transition_levels": [{"charges": "+3/+1", "above_valence_band_eV": null, "below_conduction_band_eV": null}, {"charges": "+1/0", "above_valence_band_eV": null, "below_conduction_band_eV": null}, {"charges": "0/-1", "above_valence_band_eV": null, "below_conduction_band_eV": null}]}, "structure": {"cell": {"a": 2.845, "c": 11.295}, "sites": [["Cu", "2c", "1/3", "2/3", 0.25], ["Al", "2a", 0, 0, 0], ["O", "4f", "1/3", "2/3", 0.0853]], "relaxed_in": "r²SCAN", "starting_structure": "a measured one from the Crystallography Open Database"}, "ground_state": {"method": "r²SCAN", "program": "our DFT code", "energy_above_hull_meV_per_atom": 0, "magnetic_order": "none"}, "notes_on_the_results": {"notes": ["VASP then ran DD-RSH-CAM on four of the defect's structures and on the perfect cell, with the atoms held. Those are the states that were stable in r²SCAN or might become so, with any other spin that lay lowest in PBEsol but that neither of the two could hold, and the hybrid hasn't tested any other charge. The valence-band top is the perfect cell's highest level, moved by r²SCAN's step from its k-point to the true top, and the gap of 4.3 eV is DD-RSH-CAM's by our DFT code. DD-RSH-CAM's share of exact exchange falls from 100% at short range to 19% at long range, which is the inverse of the crystal's electronic permittivity, and is half way between at 0.3 Å. In our tests DD-RSH-CAM gives Cu₂O its measured gap, but makes those of CuCl, CuBr and CuI 0.5 to 0.8 eV too wide.", "As the Fermi level rises through the gap, the defect's charge seems to go from +3 to +1, then 0, then −1. (+3/+1) isn't settled: at a charge of +2, a further electron may well be held like the one before it, but this method can't show by how much. Whatever that state's energy, the charges +3 and +1 cross 1.75 eV above the valence-band top and 2.59 eV below the conduction-band bottom. The charge of +1 may not be stable at all, since the state at a charge of +2 may lie lower. (+1/0) isn't settled, and came out 1.98 eV above the valence-band top and 2.36 eV below the conduction-band bottom. (0/−1) isn't settled, and came out 4.00 eV above the valence-band top and 0.34 eV below the conduction-band bottom.", "Counting from the valence-band top, the study from r²SCAN's energies, in HSE06's gap of 3.5 eV, has (+1/0) at 1.44 eV; (0/−1) at 3.17 eV. That puts (+1/0) 2.05 eV and (0/−1) 0.32 eV below HSE06's conduction-band bottom.", "At a charge of +3, with two unpaired electrons and 34% of the atoms' spin on one Cr, it has 2 O at 1.90 Å, where Cu had 2 O at 1.86 Å. At a charge of +1, with four unpaired electrons and 62% of the atoms' spin on one Cr, it has 2 O at 1.92 Å, where Cu had 2 O at 1.86 Å. At a charge of 0, with five unpaired electrons and 79% of the atoms' spin on one Cr, it has 2 O at 1.94 Å, where Cu had 2 O at 1.86 Å. At a charge of −1, with four unpaired electrons and 97% of the atoms' spin on one Cr, it has 2 O at 1.95 Å, where Cu had 2 O at 1.86 Å.", "At a charge of +3, DD-RSH-CAM leaves a force of 1.1 eV/Å, net of any in the perfect cell, on an atom, so that state might gain up to some tenths of an eV by relaxing.", "At a charge of +3, +1 and −1 at least one starting structure didn't settle, or rearranged the whole cell, and is left out. Where Cr has a partly filled d or f shell, its levels are less sure, since its structures and spins come from semilocal functionals, and a hybrid too can misplace such a shell. At a charge of +3 the host's own atoms have taken moments in the hybrid, which the runs without spin lack. That can make it far too stable, so these levels and energies can't be trusted."]}, "run_times": {"this_property": ["Our DFT code, r²SCAN DFPT permittivity and Born charges with their ground state (8 atoms, 300 k-points, further k-points of its own for the field's response): 20 s on 4 vCPUs (Intel Xeon 6975P-C).", "Our DFT code, RPA@r²SCAN dielectric matrix at one q-point with its ground state (8 atoms, 9 k-points, 711 empty bands, 150 eV screening cutoff): 7 s on 4 vCPUs (AMD EPYC).", "Our DFT code, DD-RSH-CAM single point (8 atoms, 128 k-points): 5 s on 16 vCPUs (AMD EPYC 9R45).", "Our DFT code, DD-RSH-CAM's screened stand-in single point with band energies (8 atoms, 128 k-points, bands at 4 k-points): 27 s on 16 vCPUs (AMD EPYC).", "Our DFT code, r²SCAN single point (8 atoms, 128 k-points): 3 s on 4 vCPUs (AMD EPYC 9R45).", "Our DFT code, HSE06 single point with band energies (8 atoms, 128 k-points, bands at 4 k-points): 19 s on 16 vCPUs (Intel Xeon).", "Our DFT code, r²SCAN single point with band energies (8 atoms, 300 k-points, bands at 4 k-points): 5 s on 4 vCPUs (Intel Xeon 6975P-C).", "Our DFT code, r²SCAN DFPT Γ-point phonons, permittivity and Born charges with their ground state (8 atoms, 300 k-points, further k-points of its own for the field's response): 28 s on 4 vCPUs (AMD EPYC 9R45).", "pydefect, finite-size charge corrections, 25 runs: 2 to 4 s each on 4 vCPUs (AMD EPYC), summing to 68 s.", "Its runs, timed or not, include those on the perfect crystal, and the semilocal search for the defect's structures."]}}